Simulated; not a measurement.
{"formula": "LaScZn", "space_group": "P4/nmm", "property": "Bader charges", "method": {"name": "r²SCAN, with Bader's analysis of the density", "program": "our DFT code", "known_error": "In our tests on over 100 crystals, our DFT code's and VASP's mean charges of an element differed by 0.01 e in the median, and by about 0.3 e at most, in perchlorates, where our DFT code's match a calculation with all the electrons."}, "notes": ["A Bader charge is not an oxidation state: in a salt it's usually smaller, and in an alloy it also counts how the atoms share the space.", "Our own script averages the atoms' charges, and gives any maximum of the density on a bond between two like atoms of a non-metal or metalloid to those atoms.", "Electrons between the atoms, as in an electride, count as an atom's unless the density has a maximum there."], "values": {"mean_charges_e": {"La": 1.01, "Sc": 1.27, "Zn": -2.28}, "mean_basin_volumes_Å3": {"La": 29.1, "Sc": 14.4, "Zn": 35.1}}, "structure": {"origin_choice": 2, "cell": {"a": 4.704, "c": 7.107}, "sites": [["La", "2c", 0.25, 0.25, 0.3754], ["Sc", "2a", 0.75, 0.25, 0], ["Zn", "2c", 0.25, 0.25, 0.7903]], "relaxed_in": "r²SCAN", "starting_structure": "a calculated one from the Alexandria database"}, "ground_state": {"method": "r²SCAN", "program": "our DFT code", "energy_above_hull_meV_per_atom": 29, "magnetic_order": "none"}, "run_times": {"this_property": ["Our DFT code, r²SCAN single point with Bader charges (6 atoms, 576 k-points, spin-polarised): 1.8 min on 4 vCPUs (AMD EPYC)."]}}